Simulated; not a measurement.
{"formula": "SrAg2Si2", "space_group": "I4/mmm", "property": "phonon-limited electrical resistivity", "method": {"name": "Harmonic phonons and their coupling to the electrons by linear response in r²SCAN, without spin–orbit coupling, and then the Boltzmann equation, whose result our own script scales to the converged plasma energy", "program": "dft", "known_error": "In our tests it gave 0.35 to 1.6 times the measured resistivities of 37 compounds, and typically 0.85 times."}, "notes": ["The mesh of phonons stands for a supercell 12 Å wide. The electrons' smearing of 0.4 eV, with which the phonons were calculated, can hide a weak charge-density wave. For the sums over the Fermi surface, the phonons and their coupling were interpolated onto a much denser mesh.", "The resistivity that is given without an axis is the inverse of the conductivity's mean over directions, the mean free path is a mean too, and the plasma energy a root mean square.", "In our tests on 20 superconductors, λ in r²SCAN was typically 1.5 times the value inferred from experiment."], "caution": "Some of these results are doubtful; see the notes after them.", "values": {"resistivity_300K_microohm_cm": 10, "resistivity_by_axis_300K_microohm_cm": {"a": 12, "c": 7.7}, "resistivity_rise_300K_percent_per_K": 0.38, "resistivity_77K_microohm_cm": 1.4, "resistivity_of_8nm_wire_along_best_of_three_axes_300K_microohm_cm": 22, "current_weighted_mean_free_path_300K_nm": 15, "drude_lifetime_300K_fs": 17, "electronic_thermal_conductivity_by_wiedemann_franz_300K_W_per_m_K": 72, "plasma_energy_eV": 5.4, "plasma_energy_by_axis_eV": {"a": 5.0, "c": 6.0}, "root_mean_square_fermi_speed_1e6_m_per_s": 0.9, "states_of_both_spins_at_fermi_level_per_eV_per_atom": 0.28, "electron_phonon_coupling_lambda": 0.26, "transport_electron_phonon_coupling": 0.26, "phonon_energy_below_which_half_of_the_transport_coupling_lies_meV": 16, "phonon_energy_below_which_half_of_the_resistivity_at_77K_lies_meV": 11}, "structure": {"cell": {"a": 4.386, "c": 10.506}, "sites": [["Sr", "2a", 0, 0, 0], ["Ag", "4d", 0, 0.5, 0.25], ["Si", "4e", 0, 0, 0.3891]], "relaxed_in": "r²SCAN", "starting_structure": "a measured one from the Crystallography Open Database"}, "ground_state": {"method": "r²SCAN", "program": "dft", "energy_above_hull_meV_per_atom": 9, "magnetic_order": "none"}, "notes_on_the_results": {"notes": ["In μΩ cm, the resistivity is 1207 times the transport coupling, λ_tr, over the square of the plasma energy in eV, times 0.93 for how fully 300 K excites the phonons, and times 0.99 for the rest: the current favours the states that scatter least, and the bands change within kT of the Fermi level. The rise with temperature and the value at 77 K are by Ziman's formula, which at 77 K lay 10 to 80% above the full Boltzmann equation in our tests.", "The wire is a square one along c, the best of three directions at right angles, whose walls scatter every electron diffusely. Wires in other directions may differ: in our two tests on cubic metals, they gave up to 7% more in NiAl, and about twice as much in ReO₃.", "The mean free path isn't scaled to the converged plasma energy, and its convergence with the mesh for the Fermi surface wasn't checked. With an eighth of the points on the mesh for the Fermi surface, the resistivity comes out within 1%, and the wire's differs by under 1%. The full mesh's density of states is within 3% of the converged one. The phonons' own mesh wasn't refined. At q = (0.5, 0, 0.5) in the reciprocal axes of the cell that is given, where a distortion would double the primitive cell, the phonons are merely interpolated, so an instability there could be missed."]}, "run_times": {"this_property": ["r²SCAN single point, 2 runs (5 atoms): 4 s (128 k-points) and 14 s (864 k-points) on 4 vCPUs (Intel Xeon).", "r²SCAN relaxation (5 atoms, 400 k-points, 5 steps): 7 s on 4 vCPUs (AMD EPYC 9R45).", "r²SCAN relaxation (5 atoms, 864 k-points, 5 steps): 6 s on 16 vCPUs (AMD EPYC).", "r²SCAN DFPT electron–phonon coupling with its ground state, Boltzmann resistivity and Eliashberg equations (5 atoms, 432 k-points, 16-point q-mesh, 8,192-point fine k- and q-mesh): 35 min on 16 vCPUs (AMD EPYC).", "Together these used 9.5 vCPU-hours."]}}